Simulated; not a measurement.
{"formula": "VNi6Sb", "space_group": "P4/mmm", "property": "relaxed structure and formation energy", "method": {"name": "r²SCAN", "program": "dft", "known_error": "On alloys and other crystals with few anions or none in our tests, it missed measured formation enthalpies by 0.05 eV per atom and volumes by 1.5% on average. Its competing phases and elements may have used any of our builds. Put on one zero, their energies agreed within 0.13 meV per atom in nine of ten, but about one magnetic run in fifty ended in another state."}, "notes": ["A learned potential took the relaxation's first steps, and DFT finished it. No distortion of lower symmetry was looked for, except any that an order of spins or orbitals brings, so the crystal may be unstable against one.", "The values with spin–orbit coupling rest on a further run, with no atom moved. All the others leave it out.", "The hull is built from a list of measured and predicted phases of these elements, in the same method. Most of those were relaxed by a learned potential and then loosely by DFT, which in a few left the potential's cell as it was.", "In our tests the cohesive energies of 22 transition metals missed by 0.4 eV per atom on average, and a compound carries its elements' errors in proportion.", "The states at the Fermi level are averaged over about 0.1 eV.", "A label such as Ni1 counts that element's sites, in the structure's order.", "The formation energy is relative to bcc V, ferromagnetic fcc Ni and rhombohedral Sb."], "structure": {"cell": {"a": 3.613, "c": 7.2}, "sites": [["V", "1a", 0, 0, 0], ["Ni", "1c", 0.5, 0.5, 0], ["Ni", "1d", 0.5, 0.5, 0.5], ["Ni", "4i", 0, 0.5, 0.2317], ["Sb", "1b", 0, 0, 0.5]], "relaxed_in": "r²SCAN", "before_relaxation": {"source": "a calculated one from the Alexandria database", "space_group": "P4/mmm", "cell": {"a": 3.647, "c": 7.304}, "sites": [["V", "1a", 0, 0, 0], ["Ni", "1c", 0.5, 0.5, 0], ["Ni", "1d", 0.5, 0.5, 0.5], ["Ni", "4i", 0, 0.5, 0.2321], ["Sb", "1b", 0, 0, 0.5]]}}, "values": {"formation_energy_eV_per_atom": -0.139, "energy_above_hull_meV_per_atom": 36, "cohesive_energy_eV_per_atom": 4.53, "band_gap_eV": 0.0, "states_at_fermi_level_per_eV_per_atom": 0.82, "unenhanced_sommerfeld_coefficient_mJ_per_K2_per_mol_of_atoms": 1.94, "density_g_per_cm3": 9.27, "volume_Å3_per_atom": 11.75, "magnetic_order": "none", "formation_energy_with_spin_orbit_eV_per_atom": -0.138, "band_gap_with_spin_orbit_eV": 0.0, "states_at_fermi_level_with_spin_orbit_per_eV_per_atom": 0.82, "dimensions_of_bonding": 3, "is_polar": false, "nearest_neighbours_Å": {"Ni–Ni": 2.46, "V–Ni": 2.46, "Ni–Sb": 2.55}, "neighbours": {"V": "12 Ni (8 at 2.46 and 4 at 2.55 Å) [cuboctahedron]", "Ni1": "8 Ni at 2.46 Å and 4 V at 2.55 Å [cuboctahedron]", "Ni2": "4 Sb at 2.55 Å and 8 Ni at 2.64 Å [cuboctahedron]", "Ni3": "2 V at 2.46 Å, 8 Ni (2 at 2.46, 4 at 2.55 and 2 at 2.64 Å) and 2 Sb at 2.64 Å [cuboctahedron]", "Sb": "12 Ni (4 at 2.55 and 8 at 2.64 Å) [cuboctahedron]"}, "shortest_distances_of_other_pairs_Å": {"V–Sb": 3.6, "V–V": 3.61, "Sb–Sb": 3.61}, "lowest_mixture_of_other_formulas": [{"formula": "VNi3", "space_group": "I4/mmm", "share_of_atoms": 0.5, "formation_energy_eV_per_atom": -0.223, "structure_is_from": "the Materials Project"}, {"formula": "NiSb", "space_group": "P6_3/mmc", "share_of_atoms": 0.25, "formation_energy_eV_per_atom": -0.255, "structure_is_from": "the Materials Project"}, {"formula": "Ni", "share_of_atoms": 0.25}], "energy_above_that_mixture_meV_per_atom": 36}, "notes_on_the_results": {"notes": ["Another structure of this formula, one from our own calculations in space group I4mm, lies 33 meV per atom below the crystal. That structure has a formation energy of −0.172 eV per atom and 11.7 Å³ per atom, and is listed with 8 atoms in its primitive cell. On its own mesh of k-points, that structure's gap is zero in r²SCAN.", "No lower state came from starting with parallel or opposed spins."]}, "run_times": {"relaxation_and_ground_state": ["The learned potential PET-OMat, first guess at the structure, which DFT may not use (8 atoms): 7 s on 4 vCPUs (AMD EPYC).", "r²SCAN single point, 21 runs: from 9 s (8 atoms, 384 k-points, light settings) to 29 s (16 atoms, 192 k-points, spin-polarised, light settings) on 4 vCPUs (AMD EPYC), summing to 6.5 min.", "r²SCAN single point (16 atoms, 250 k-points, spin-polarised, light settings): 14 s on 16 vCPUs (AMD EPYC).", "r²SCAN relaxation (8 atoms, 384 k-points, 6 steps): 20 s on 4 vCPUs (AMD EPYC).", "r²SCAN single point with band energies (8 atoms, 486 k-points, bands at 234 k-points): 23 s on 4 vCPUs (AMD EPYC).", "r²SCAN single point with density of states (8 atoms, 216 k-points, 1,728-point k-mesh for the density of states): 18 s on 4 vCPUs (AMD EPYC).", "r²SCAN+SOC single point with density of states (8 atoms, 216 k-points, 1,728-point k-mesh for the density of states): 20 s on 16 vCPUs (AMD EPYC).", "Together these used 40 vCPU-minutes."]}}